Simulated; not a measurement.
{"formula": "KBaB5O9", "space_group": "P2_1/c", "property": "relaxed structure and ground state", "method": {"name": "optB88-vdW", "program": "VASP 6.6.1", "in_general": "The crystal is relaxed with density functional theory in VASP, a plane-wave PAW code, using optB88-vdW, a nonlocal van der Waals functional, with spin. DFT starts from a learned potential's guess (PET-MAD or PET-OMat) where that lies near the starting structure, and from the starting structure too where the guess goes far. A few collinear magnetic orders are tried wherever a moment survives, and the relaxation keeps the starting symmetry unless such an order lowers it. All this is at 0 K, for perfectly ordered crystals, without zero-point energy, spin–orbit coupling or a Hubbard U. VASP gives the energies, forces and stresses, and our own optimiser moves the atoms and the cell, with the stress corrected for the finite cutoff."}, "structure": {"cell": {"a": 6.71, "b": 14.485, "c": 8.393, "beta": 104.8}, "sites": [["K", "4e", 0.0356, 0.0863, 0.3466], ["Ba", "4e", 0.4048, 0.7268, 0.4348], ["B", "4e", 0.0494, 0.1499, 0.8712], ["B", "4e", 0.088, 0.245, 0.6292], ["B", "4e", 0.294, 0.5584, 0.7225], ["B", "4e", 0.3344, 0.1141, 0.7361], ["B", "4e", 0.4186, 0.5493, 0.1693], ["O", "4e", 0.0122, 0.1811, 0.0298], ["O", "4e", 0.0131, 0.7282, 0.75], ["O", "4e", 0.0872, 0.57, 0.6869], ["O", "4e", 0.2496, 0.1903, 0.6121], ["O", "4e", 0.2641, 0.1265, 0.8841], ["O", "4e", 0.282, 0.0249, 0.6537], ["O", "4e", 0.3567, 0.6368, 0.137], ["O", "4e", 0.3692, 0.0293, 0.2709], ["O", "4e", 0.433, 0.629, 0.7184]], "relaxed_in": "optB88-vdW", "starting_structure": "a measured one from the Crystallography Open Database", "before_relaxation": {"space_group": "P2_1/c", "cell": {"a": 6.668, "b": 14.511, "c": 8.419, "beta": 105.09}, "sites": [["K", "4e", 0.0321, 0.0855, 0.3367], ["Ba", "4e", 0.4094, 0.7298, 0.4426], ["B", "4e", 0.044, 0.1542, 0.8642], ["B", "4e", 0.084, 0.2439, 0.6209], ["B", "4e", 0.295, 0.5611, 0.7278], ["B", "4e", 0.335, 0.1143, 0.7321], ["B", "4e", 0.42, 0.5474, 0.1748], ["O", "4e", 0.0111, 0.1848, 0.0195], ["O", "4e", 0.0153, 0.7304, 0.7581], ["O", "4e", 0.0897, 0.5746, 0.6933], ["O", "4e", 0.2464, 0.1877, 0.6057], ["O", "4e", 0.2609, 0.1304, 0.878], ["O", "4e", 0.2828, 0.0259, 0.6571], ["O", "4e", 0.362, 0.6354, 0.1487], ["O", "4e", 0.3672, 0.0254, 0.271], ["O", "4e", 0.4356, 0.6317, 0.7207]]}}, "values": {"volume_Å3_per_atom": 12.32, "density_g_per_cm3": 3.15, "formation_energy_eV_per_atom": -2.755, "band_gap_eV": 5.11, "least_direct_gap_eV": 5.11, "magnetic_order": "none"}, "measured": ["Measured at an unlisted temperature: a = 6.668 Å, b = 14.511 Å, c = 8.419 Å and β = 105.09° (Mutailipu et al., Inorganic Chemistry, 2016; COD 4348978). The relaxed volume is 0.3% larger. In the measured cell, the relaxed fractional coordinates put every atom within 0.11 Å of its measured place."], "notes_on_the_results": {"notes": ["Relaxed KBaB₅O₉: space group P2_1/c, 64 atoms in the primitive cell, 12.32 Å³ per atom, 3.15 g/cm³", "Neighbours: K has 8 O at 2.61 to 2.96 Å. Ba has 8 O at 2.68 to 2.96 Å [distorted BaO₈ hexagonal bipyramid]. B1 and B4 have 4 O at 1.45 to 1.52 Å. B2, B3 and B5 have 3 O at 1.34 to 1.41 Å. O1, O2 and O4 have 2 B at 1.37 to 1.52 Å (121 to 131° apart), 1 K at 2.77 to 2.96 Å and 1 Ba at 2.73 to 2.96 Å. O3 and O8 have 2 B at 1.35 to 1.48 Å (123 to 133° apart) and 1 K at 2.61 to 2.70 Å. O5 has 2 B at 1.45 and 1.46 Å (120° apart) and 1 Ba at 2.76 Å. O6 has 2 B at 1.40 and 1.46 Å (124° apart) and 2 K at 2.67 and 2.83 Å. O7 has 1 B at 1.34 Å, 2 Ba at 2.68 and 2.76 Å and 1 K at 2.77 Å. O9 has 2 B at 1.39 and 1.52 Å (123° apart) and 2 Ba at 2.73 and 2.81 Å. The shortest K–B distance is 3.06 Å, Ba–B 3.24 Å, K–K 3.71 Å and K–Ba 3.86 Å.", "Formation energy: −2.755 eV per atom, from bcc K (space group Im-3m), bcc Ba (space group Im-3m), α-rhombohedral B (space group R-3m) and O₂ molecules.", "Magnetism: no moments survive from a start with parallel spins.", "Band gap (optB88-vdW): 5.11 eV, direct, at Γ. The valence bands are as high at a point near k = (0.22, 0, 0.11), to within 0.01 eV. Here k is in the reciprocal axes of the conventional cell."]}, "run_times": {"this_calculation": ["The learned potential PET-MAD, first guess at the structure, which DFT may not use (64 atoms): 30 s on 4 vCPUs (AMD EPYC).", "VASP, optB88-vdW single point, 2 runs (64 atoms): 5.9 min (8 k-points, spin-polarised, light settings) and 10 min (24 k-points) on 32 vCPUs (AMD EPYC).", "The learned potential PET-OMat, finite-difference Hessian to precondition DFT's relaxation (64 atoms): 35 s on 4 vCPUs (AMD EPYC).", "VASP, optB88-vdW relaxation (64 atoms, 8 k-points, 5 steps): 15 min on 32 vCPUs (AMD EPYC).", "VASP, optB88-vdW single point with band energies (64 atoms, 12 k-points, bands at 62 k-points): 22 min on 32 vCPUs (AMD EPYC).", "Together these used 28 vCPU-hours."]}}